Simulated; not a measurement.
{"formula": "Ba2LaReO6", "space_group": "Fm-3m", "property": "Bader charges", "method": {"name": "r²SCAN, with Bader's analysis of the density", "program": "our DFT code", "known_error": "In our tests on over 100 crystals, our DFT code's and VASP's mean charges of an element differed by 0.01 e in the median, and by about 0.3 e at most, in perchlorates, where our DFT code's match a calculation with all the electrons."}, "notes": ["A Bader charge is not an oxidation state: in a salt it's usually smaller, and in an alloy it also counts how the atoms share the space.", "Our own script averages the atoms' charges, and gives any maximum of the density on a bond between two like atoms of a non-metal or metalloid to those atoms.", "Electrons between the atoms, as in an electride, count as an atom's unless the density has a maximum there.", "The values leave out spin–orbit coupling.", "The remaining notes are on the crystal's structure and ground state.", "A real form can lie above another if it is made at high pressure or temperature. DFT can also misrank two forms, as r²SCAN puts rutile above anatase, and hcp Co above bcc.", "Without a U, r²SCAN can turn an insulating oxide or halide with moments into a metal.", "The magnetic orders were compared without spin–orbit coupling, which is strong on Re, and can change which is lowest.", "r²SCAN can give a metal moments that are too large, or that the real one lacks, and can choose the wrong order."], "caution": "The crystal's structure or ground state is in some doubt; see the notes after the results.", "structure": {"cell": {"a": 8.617}, "sites": [["Ba", "8c", 0.25, 0.25, 0.25], ["La", "4a", 0, 0, 0], ["Re", "4b", 0.5, 0.5, 0.5], ["O", "24e", 0.2727, 0, 0]], "relaxed_in": "r²SCAN", "starting_structure": "a calculated one from the Materials Project"}, "values": {"mean_charges_e": {"Ba": 1.59, "La": 2.04, "Re": 2.59, "O": -1.3}, "mean_basin_volumes_Å3": {"Ba": 24.2, "La": 17.3, "Re": 10.0, "O": 14.0}}, "ground_state": {"method": "r²SCAN", "program": "our DFT code", "energy_above_hull_meV_per_atom": 41, "magnetic_order": "ferromagnetic", "kind_of_order_is_decided_in_this_method": false}, "notes_on_the_results": {"notes": ["The remaining notes are on the crystal's structure and ground state.", "Another structure of this formula, one built by analogy with a form of Ba₂ErReO₆, in space group C2/m, lies 11 meV per atom below the crystal.", "The magnetic order is undecided, since the lowest states are too close to rank with confidence.", "The Re ions lie on a symmetry axis and, by a rough count from the net moment, may have their d level partly filled. Uniform strains that split it led to no clearly lower state, but no run started from a Jahn–Teller distortion that alternates from ion to ion. So r²SCAN could have missed a gap that needs such a distortion, or an order of the orbitals or charges."]}, "run_times": {"this_property": ["Our DFT code, r²SCAN single point with Bader charges (10 atoms, 8×8×8 k-mesh, spin-polarised): 37 s on 4 vCPUs (AMD EPYC)."]}}